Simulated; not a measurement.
{"formula": "Mg2OsH6", "space_group": "Fm-3m", "property": "spin–orbit splittings at the band edges", "method": {"name": "r²SCAN with spin–orbit coupling", "program": "dft", "known_error": "In our tests on 11 semiconductors with no atom heavier than tellurium, r²SCAN's split-off energies were typically 5% under the measured ones (in Carrier and Wei, arXiv:cond-mat/0403409), while its gaps are usually too narrow, and its spin splittings have had only one test against measurement (Sakano et al., arXiv:1205.3005)."}, "notes": ["The bands, and so the gap, were made self-consistent with spin–orbit coupling, with no atom moved.", "The crystal has an inversion, which with time reversal keeps every level twofold, so no band's spins are split.", "Coordinates of k are in the reciprocal axes of the conventional cell.", "The remaining notes are on the crystal's structure and ground state.", "The gap in r²SCAN is typically 20 to 30% too narrow, by our tests.", "With spin–orbit coupling a gap in r²SCAN is usually too narrow, so it needn't be nearer the real one than the gap without."], "structure": {"cell": {"a": 6.644}, "sites": [["Mg", "8c", 0.25, 0.25, 0.25], ["Os", "4a", 0, 0, 0], ["H", "24e", 0.2534, 0, 0]], "relaxed_in": "r²SCAN", "starting_structure": "a calculated one from the Materials Project"}, "values": {"r²SCAN_gap_without_the_coupling_eV": 3.83, "r²SCAN_gap_with_the_coupling_eV": 3.67, "valence_top_at": "X", "conduction_bottom_at": "near k = (0.83, 0, 0)", "valence_spin_splitting_meV": 0, "valence_spin_splitting_coefficient_α_eV_Å": 0, "conduction_spin_splitting_meV": 0, "conduction_spin_splitting_coefficient_α_eV_Å": 0}, "ground_state": {"method": "r²SCAN", "program": "dft", "energy_above_hull_meV_per_atom": 0, "magnetic_order": "none"}, "notes_on_the_results": {"notes": ["Without the coupling, neither edge is a threefold level that lies clear of the other bands, so no split-off energy is given."]}, "run_times": {"this_property": ["r²SCAN+SOC single point with band energies (9 atoms, 5×5×5 k-mesh, with a search for the band edges over many further k-points): 5 s on 16 vCPUs (AMD EPYC)."]}}